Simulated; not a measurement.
{"formula": "Tl3La3NpS8", "space_group": "R-3m", "property": "Bader charges", "method": {"name": "r²SCAN+rVV10, with Bader's analysis of the density", "program": "our DFT code", "known_error": "In our tests on over 100 crystals, our DFT code's and VASP's mean charges of an element differed by 0.01 e in the median, and by about 0.3 e at most, in perchlorates, where our DFT code's match a calculation with all the electrons."}, "notes": ["Sites are numbered by element in the order of the structure's list, and are given only where an element's atoms differ by 0.05 e or more.", "A Bader charge is not an oxidation state: in a salt it's usually smaller, and in an alloy it also counts how the atoms share the space.", "Our own script averages the atoms' charges, and gives any maximum of the density on a bond between two like atoms of a non-metal or metalloid to those atoms.", "The values leave out spin–orbit coupling.", "The remaining notes are on the crystal's structure and ground state.", "A partly filled 5f shell has several states in r²SCAN, and a calculation can end in one that is up to 0.1 eV per atom above the lowest, with another gap and another ranking of the magnetic orders.", "The ground state's moments on neptunium are the spins alone, without the orbital moments that spin–orbit coupling brings. The real moments on neptunium, and their order, may be quite different, or they may vanish.", "r²SCAN puts the filled 5f levels of neptunium too high and the empty ones too low, so the real gap may be much wider than r²SCAN's.", "With spin–orbit coupling a gap in r²SCAN+rVV10 is usually too narrow, so it needn't be nearer the real one than the gap without.", "r²SCAN+rVV10 can choose the wrong magnetic order, or give one to a crystal that really has none."], "caution": "The crystal's structure or ground state is in some doubt; see the notes after the results.", "structure": {"cell": {"a": 8.42, "c": 22.11}, "sites": [["Tl", "9d", 0.5, 0, 0.5], ["La", "9e", 0.5, 0, 0], ["Np", "3a", 0, 0, 0], ["S", "6c", 0, 0, 0.2641], ["S", "18h", 0.1568, 0.8432, 0.0662]], "relaxed_in": "r²SCAN+rVV10", "starting_structure": "a calculated one from the Alexandria database"}, "values": {"mean_charges_e": {"Tl": 0.61, "La": 1.92, "Np": 2.04, "S": -1.2}, "charges_of_unlike_sites_e": {"S1": -1.25, "S2": -1.19}, "mean_basin_volumes_Å3": {"Tl": 32.2, "La": 21.5, "Np": 19.2, "S": 32.3}}, "ground_state": {"method": "r²SCAN+rVV10", "program": "our DFT code", "energy_above_hull_meV_per_atom": 64, "magnetic_order": "antiferromagnetic", "kind_of_order_is_decided_in_this_method": false}, "notes_on_the_results": {"notes": ["The basins leave out 3% of the cell, where the density is under 0.001 electrons per bohr³.", "The remaining notes are on the crystal's structure and ground state.", "The magnetic order is undecided, since the lowest states are too close to rank with confidence.", "The ground state's band edges weren't searched for again with spin–orbit coupling, so its gap with that may be too wide."]}, "run_times": {"this_property": ["Our DFT code, r²SCAN+rVV10 single point with Bader charges (30 atoms, 64 k-points, spin-polarised): 3.9 min on 16 vCPUs (Intel Xeon)."]}}